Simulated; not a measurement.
{"formula": "Ti3O3N2", "space_group": "Cm", "property": "point defect", "of": {"defect": "N on O's site", "site": ["O", "2a", 0.1121, 0, 0.1842]}, "method": {"name": "HSE06 supercell at one k-point, with the atoms held where r²SCAN left them after a search in PBEsol, and corrected for its size", "program": "VASP 6.6.1, with our DFT code for the band gap and the permittivities, and pydefect 0.10.1 for the correction"}, "notes": ["In such a compound of Ti, HSE06's gap may be too wide as well as too narrow, and the levels' depths err with it.", "The remaining notes are on the crystal's structure and ground state.", "The gap in r²SCAN is typically 20 to 30% too narrow, by our tests."], "caution": "Some of these results are doubtful; see the notes after them.", "structure": {"cell": {"a": 9.812, "b": 3.777, "c": 9.899, "beta": 90.57}, "sites": [["Ti", "2a", 0, 0, 0], ["Ti", "2a", 0.0079, 0, 0.3932], ["Ti", "2a", 0.0652, 0, 0.6951], ["Ti", "2a", 0.675, 0, 0.1936], ["Ti", "2a", 0.7204, 0, 0.4966], ["Ti", "2a", 0.73, 0, 0.8882], ["O", "2a", 0.1121, 0, 0.1842], ["O", "2a", 0.5503, 0, 0.0184], ["O", "2a", 0.6155, 0, 0.6898], ["O", "2a", 0.8186, 0, 0.3256], ["O", "2a", 0.909, 0, 0.8215], ["O", "2a", 0.9099, 0, 0.559], ["N", "2a", 0.1694, 0, 0.8663], ["N", "2a", 0.1708, 0, 0.5209], ["N", "2a", 0.5591, 0, 0.3649], ["N", "2a", 0.8192, 0, 0.0599]], "relaxed_in": "r²SCAN", "starting_structure": "a calculated one from the Alexandria database"}, "values": {"host_band_gap_eV": 2.98, "stable_charges": null, "transition_levels": [{"charges": "+3/-1", "above_valence_band_eV": null, "below_conduction_band_eV": null}]}, "ground_state": {"method": "r²SCAN", "program": "our DFT code", "energy_above_hull_meV_per_atom": 36, "magnetic_order": "none"}, "notes_on_the_results": {"notes": ["Charges from +3 to −1 were calculated, in a supercell of 80 atoms whose images lie 9.8 Å apart. There, at one mean-value k-point, away from Γ, VASP relaxed 18 defect structures with PBEsol, and then, with r²SCAN, the best at each charge that the defect held. A relaxation stops, often at its first step in the second functional, once it is predicted to gain under 4 meV more in the first or 8 meV in the second, and that gain is counted. One that runs out of steps may have up to 50 meV left. The size correction (after Kumagai and Oba) uses a static permittivity of 26 to 57 by axis. Of three sites it is on the one that is lowest at a charge of −1, by 0.01 and 0.53 eV in PBEsol. Its other charges were started only there, and on another site its levels may differ. Of the six sites that O has, only three were calculated.", "VASP then ran HSE06 on four of the defect's structures and on the perfect cell, with the atoms held. Those are the states that were stable in r²SCAN or might become so, and the hybrid hasn't tested any other charge. The valence-band top is the perfect cell's highest level, moved by r²SCAN's step from its k-point to the true top, and the gap of 3.0 eV is HSE06's by our DFT code.", "As the Fermi level rises through the gap, the defect's charge seems to go from +3 to −1. (+3/−1) isn't settled: at a charge of +1, a further electron may well be held like the one before it, but this method can't show by how much. The charge of −1 may not be stable at all, since the state at a charge of +1 may lie lower.", "Counting from the valence-band top, the study from r²SCAN's energies, in the same gap, has (+3/−1) unsettled at 1.02 eV.", "At a charge of −1, it has 4 Ti at 1.94 to 2.19 Å, where O had 4 Ti at 1.99 to 2.32 Å. At a charge of +3, it has 1 N at 1.25 Å and 2 Ti at 2.00 to 2.12 Å, where O had 4 Ti at 1.99 to 2.32 Å (of which 2 Ti are now 2.62 to 2.95 Å away), and lies 0.9 Å off the site.", "These further numbers aren't settled. By HSE06's own states, at +3, +2, +1 and −1, (+3/−1) lies 1.20 eV above the valence-band top, and (+2/+1) lies 0.41 eV inside the conduction band.", "No charge more positive than +3 was calculated, though it may reach one, so a level may be missing. Only the nearest neighbours are listed, so longer bonds may be left out.", "The remaining notes are on the crystal's structure and ground state.", "Another structure of this formula, one from the Materials Project in space group Cm too but with its atoms arranged differently, lies 26 meV per atom below the crystal."], "on_the_method": {"known_error": "This sort of defect wasn't checked systematically, but donors' levels deeper than 0.1 eV were 0.3 eV from measured ones on average, and anion vacancies' 0.5 eV."}}, "run_times": {"this_property": ["Our DFT code, r²SCAN single point (16 atoms, 48 k-points): 12 s on 4 vCPUs (AMD EPYC).", "Our DFT code, HSE06 single point with band energies (16 atoms, 60 k-points, bands at 4 k-points): 2.1 min on 16 vCPUs (AMD EPYC).", "Our DFT code, r²SCAN single point with band energies (16 atoms, 108 k-points, bands at 4 k-points): 21 s on 4 vCPUs (AMD EPYC).", "Our DFT code, r²SCAN DFPT Γ-point phonons, permittivity and Born charges with their ground state (16 atoms, 80 k-points, further k-points of its own for the field's response): 61 s on 16 vCPUs (AMD EPYC).", "pydefect, finite-size charge corrections, 24 runs: 2 to 3 s each on 4 vCPUs, summing to 50 s.", "Its runs, timed or not, include those on the perfect crystal, and the semilocal search for the defect's structures."]}}